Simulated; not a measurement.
{"formula": "Tl4SrZn3F12", "space_group": "Im-3m", "property": "spin–orbit splittings at the band edges", "method": {"name": "r²SCAN with spin–orbit coupling", "program": "dft", "known_error": "In our tests on 11 semiconductors with no atom heavier than tellurium, r²SCAN's split-off energies were typically 5% under the measured ones (in Carrier and Wei, arXiv:cond-mat/0403409), while its gaps are usually too narrow, and its spin splittings have had only one test against measurement (Sakano et al., arXiv:1205.3005)."}, "notes": ["The bands, and so the gap, were made self-consistent with spin–orbit coupling, with no atom moved.", "The crystal has an inversion, which with time reversal keeps every level twofold, so no band's spins are split.", "The remaining notes are on the crystal's structure and ground state.", "Without spin–orbit coupling, the gap in r²SCAN of a halide of Tl or Pb is typically about 10% too narrow.", "With spin–orbit coupling a gap in r²SCAN is usually too narrow, so it needn't be nearer the real one than the gap without."], "values": {"r²SCAN_gap_without_the_coupling_eV": 4.55, "r²SCAN_gap_with_the_coupling_eV": 4.34, "valence_top_at": "Γ", "conduction_bottom_at": "H", "valence_spin_splitting_meV": 0, "valence_spin_splitting_coefficient_α_eV_Å": 0, "conduction_spin_splitting_meV": 0, "conduction_spin_splitting_coefficient_α_eV_Å": 0}, "structure": {"cell": {"a": 8.525}, "sites": [["Tl", "8c", 0.25, 0.25, 0.25], ["Sr", "2a", 0, 0, 0], ["Zn", "6b", 0, 0.5, 0.5], ["F", "12d", 0.25, 0, 0.5], ["F", "12e", 0.2731, 0, 0]], "relaxed_in": "r²SCAN", "starting_structure": "a calculated one from the Alexandria database"}, "ground_state": {"method": "r²SCAN", "program": "dft", "energy_above_hull_meV_per_atom": 38, "magnetic_order": "none"}, "notes_on_the_results": {"notes": ["Without the coupling, the valence edge at Γ is a threefold level. With it, the second pair of levels there lies under 1 meV lower than the first, and the third 2.7 meV lower. The closest fit to one threefold level has a split-off energy of 2.7 meV. That doesn't count as a value, since without the coupling another level lies only 94 meV beyond it, and may be among those pairs.", "Without the coupling, the conduction edge isn't a threefold level that lies clear of the other bands, so it gets no split-off energy."]}, "run_times": {"this_property": ["r²SCAN+SOC single point with band energies (20 atoms, 3×3×3 k-mesh, with a search for the band edges over many further k-points): 17 s on 16 vCPUs (Intel Xeon)."]}}